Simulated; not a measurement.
{"formula": "YSc2SnN", "space_group": "P4/mmm", "property": "plasma frequency and Fermi velocity", "method": {"name": "r²SCAN", "program": "The DFT code and BoltzTraP2 26.3.1", "known_error": "In our tests on 28 metals, its plasma frequencies missed the measured ones by 13% in the median and were mostly too high, most of all in the magnets Fe and FeSn, at 1.7 and 2.6 times the measured."}, "notes": ["BoltzTraP2 interpolated the bands from 210 irreducible k-points. The sums over the Fermi surface are at 300 K, without spin–orbit coupling. The plasma frequency is Drude's, unscreened. All electrons are taken to have one mean free path λ, which isn't calculated. Correlations that make electrons heavier are left out."], "structure": {"cell": {"a": 4.486, "c": 4.753}, "sites": [["Y", "1a", 0, 0, 0], ["Sc", "2e", 0, 0.5, 0.5], ["Sn", "1c", 0.5, 0.5, 0], ["N", "1b", 0, 0, 0.5]], "relaxed_in": "r²SCAN", "starting_structure": "a calculated one from the Alexandria database"}, "values": {"plasma_frequency_eV": 3.73, "rms_fermi_velocity_1e5_m_per_s": 3.85, "resistivity_times_mean_free_path_1e-16_ohm_m2": 13.9, "lowest_plasma_frequency_eV": 3.7, "highest_plasma_frequency_eV": 3.8, "resistivity_times_mean_free_path_along_best_axis_1e-16_ohm_m2": 13.3, "resistivity_times_mean_free_path_along_worst_axis_1e-16_ohm_m2": 14.1}, "ground_state": {"method": "r²SCAN", "program": "dft", "energy_above_hull_meV_per_atom": 99, "magnetic_order": "none"}, "notes_on_the_results": {"notes": ["The plasma frequency is 3.70 eV in the ab plane and 3.80 along c, with a root mean square of 3.73. On their own k-mesh, these sums have 0.69 states per eV and atom at the Fermi level.", "The resistivity times λ is 14.1 × 10⁻¹⁶ Ω m² in the ab plane and 13.3 along c, with a harmonic mean of 13.9."]}, "run_times": {"this_property": ["r²SCAN single point with band energies, 3 runs (5 atoms, 432 k-points): from 11 s (bands at 90 k-points) to 19 s (bands at 320 k-points) on 4 vCPUs (AMD EPYC), summing to 44 s.", "BoltzTraP2, band interpolation and Boltzmann transport, 2 runs (5 atoms, 5 bands): 3 s (90 irreducible k-points) and 3 s (210 irreducible k-points) on 4 vCPUs (AMD EPYC).", "Together these used 3.3 vCPU-minutes."]}}